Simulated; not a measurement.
{"formula": "Zr13Ti2", "space_group": "P-1", "property": "orbital make-up of the electronic states", "method": {"name": "r²SCAN, with Löwdin's projections of the states", "program": "our DFT code", "known_error": "In our tests on 61 crystals, our DFT code and VASP agreed within 0.05 eV on a centre and 1 point on a share nine times in ten, but another choice of orbitals often changes a share by 10 to 60% of itself, and typically moves a centre by 0.1 eV, or by 0.3 for an early metal's d and 0.7 for a metal's p."}, "notes": ["Our DFT code projects the states on free atoms' orbitals, made orthogonal by Löwdin's method, and our own script averages over energy, so counts and shares are approximate.", "A shell's centre is the mean energy of the middle 80% of its filled states, over all its element's atoms, and its marks are the means around their 10% and 90% points. Its count includes its share of the bonds, so a formally empty shell has one too.", "Energies are from the Fermi level, and states are counted down to −17 eV. A shell may have gaps between its marks, so its centre is a mean and needn't be a level. Weight in a distant band can pull a mark far out, and the centre too.", "Densities of states are of both spins, and are converged to about 5%, except beside narrow peaks and in dips. Those at the Fermi level are averaged over about 0.1 eV, so beside a steep edge they take in its tail.", "The rest of the states lies in shells that aren't named, such as most elements' outer s, or in no orbital, as between the atoms. Most metals' empty p shells aren't projected on, so their neighbours' counts and shares take in part of that weight."], "values": {"filled_shells": {"Zr 4d": {"electrons_per_atom": 3.1, "centre_eV": -1.54, "lower_mark_eV": -2.8, "upper_mark_eV": -0.5}, "Ti 3d": {"electrons_per_atom": 2.9, "centre_eV": -1.19, "lower_mark_eV": -2.5, "upper_mark_eV": -0.3}}, "states_at_the_fermi_level_per_eV_per_atom": 0.89, "mean_states_per_eV_per_atom_in_ranges_from_the_fermi_level": {"−1.5 to 0 eV": 1.17, "−0.3 to 0 eV": 0.68, "0 to 0.3 eV": 1.22, "0 to 1.5 eV": 1.53}, "shares_at_the_fermi_level_percent": {"Zr 4d": 71, "Ti 3d": 16, "the rest": 12}, "states_at_the_fermi_level_per_eV_per_atom_of_its_element": {"Zr 4d": 0.73, "Ti 3d": 1.07}}, "structure": {"cell": {"a": 5.886, "b": 7.981, "c": 8.004, "alpha": 65.32, "beta": 81.16, "gamma": 81.31}, "sites": [["Zr", "1a", 0, 0, 0], ["Zr", "2i", 0.0983, 0.4358, 0.7567], ["Zr", "2i", 0.1968, 0.1977, 0.2044], ["Zr", "2i", 0.29, 0.9682, 0.6284], ["Zr", "2i", 0.2975, 0.6323, 0.9667], ["Zr", "2i", 0.3973, 0.3995, 0.4025], ["Zr", "2i", 0.4927, 0.8334, 0.1711], ["Ti", "2i", 0.1, 0.767, 0.4329]], "relaxed_in": "r²SCAN", "starting_structure": "a calculated one from the Alexandria database"}, "ground_state": {"method": "r²SCAN", "program": "our DFT code", "energy_above_hull_meV_per_atom": 19, "magnetic_order": "none"}, "notes_on_the_results": {"notes": ["Within 1.5 eV of the Fermi level the density of states, per eV and atom and averaged over about 0.1 eV, is highest (2.23) at +1.25 eV. Within 1.5 eV of the Fermi level it is lowest (0.63) at −0.25 eV."]}, "run_times": {"this_property": ["Our DFT code, r²SCAN single point with density of states (15 atoms, 150 k-points, 972-point k-mesh for the density of states): 1.9 min on 16 vCPUs (AMD EPYC)."]}}